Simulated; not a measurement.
{"formula": "Ce2Zn6Ge3", "space_group": "P-62m", "property": "a calculation that gave no result", "of": {"calculation": "a vacancy", "settings": {"element": "Ce"}}, "method": {"name": "a vacancy, for the crystal as relaxed in r²SCAN", "program": "dft"}, "notes": ["The remaining notes are on the crystal's structure and ground state.", "r²SCAN leaves the 4f electron of trivalent Ce at the Fermi level, which can make an insulator a metal. A partly filled 4f shell has several states in r²SCAN, and a calculation can end in one that is up to 0.1 eV per atom above the lowest.", "r²SCAN can give a metal moments that are too large, or that the real one lacks, and can choose the wrong order."], "caution": "The crystal's structure or ground state is in some doubt; see the notes after the results.", "structure": {"cell": {"a": 7.628, "c": 4.102}, "sites": [["Ce", "2c", "1/3", "2/3", 0], ["Zn", "3f", 0.1884, 0, 0], ["Zn", "3g", 0.7127, 0, 0.5], ["Ge", "3g", 0.3802, 0, 0.5]], "relaxed_in": "r²SCAN", "starting_structure": "a measured one from the Crystallography Open Database"}, "ground_state": {"method": "r²SCAN", "program": "dft", "energy_above_hull_meV_per_atom": 0, "magnetic_order": "antiferromagnetic", "kind_of_order_is_decided_in_this_method": false}, "notes_on_the_results": {"notes": ["The calculation didn't finish.", "The remaining notes are on the crystal's structure and ground state.", "The magnetic order is undecided, since the states that were compared may fill their orbitals differently.", "In its magnetic order, a distortion strains the crystal by up to 0.2%, which is averaged out in the structure that is given."]}, "run_times": {"this_calculation": ["The learned potential PET-OMat, relaxations of a supercell with a vacancy (87 atoms, 1 defect position): 44 s on 16 vCPUs (AMD EPYC).", "r²SCAN relaxation in a fixed cell, with its SCF unconverged (87 atoms, 8 k-points, spin-polarised): 61 min on 16 vCPUs (Intel Xeon).", "r²SCAN relaxation in a fixed cell, unfinished (87 atoms, 8 k-points, spin-polarised): 5.0 h on 32 vCPUs (Intel Xeon).", "r²SCAN single point (22 atoms, 384 k-points, spin-polarised): 14 min on 16 vCPUs (Intel Xeon).", "r²SCAN single point (22 atoms, 32 k-points, spin-polarised): 7.7 min on 4 vCPUs (Intel Xeon).", "Together these used 181 vCPU-hours."]}}